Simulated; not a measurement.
{"formula": "CaIrPdSn2", "space_group": "P4/nmm", "property": "electric field gradients and quadrupole couplings", "method": {"name": "r²SCAN", "program": "our DFT code", "known_error": "These runs use's own PAW data, which differ from the ground state's."}, "notes": ["The gradients are for atoms at rest. Vzz is the tensor's principal value of largest size. A coupling is the size of eQVzz/h, for the isotope's tabulated quadrupole moment Q (Stone, IAEA, INDC(NDS)-0833, 2021). A site's number counts its element's sites in the structure's order.", "Spin–orbit coupling is left out, which can move the gradients at and beside Ir and Sn. In our tests it moved some heavy elements' by next to nothing, and Bi's in Bi₂Se₃ by over half."], "caution": "Some of these results are doubtful; see the notes after them.", "values": {"sites": {"Ca": {"Vzz_1e21_V_per_m2": 1.08, "asymmetry": 0.0, "isotope": "43Ca", "quadrupole_coupling_size_MHz": 1.06, "highest_NQR_line_MHz": 0.228}, "Ir": {"Vzz_1e21_V_per_m2": -1.89, "asymmetry": 0.0, "Vzz_axis": "along c (towards a neighbouring Sn)", "isotope": "191Ir", "quadrupole_coupling_size_MHz": 37.2, "highest_NQR_line_MHz": 18.6}, "Pd": {"Vzz_1e21_V_per_m2": 6.29, "asymmetry": 0.0, "isotope": "105Pd", "quadrupole_coupling_size_MHz": 100, "highest_NQR_line_MHz": 30.1}, "Sn1": {"Vzz_1e21_V_per_m2": -4.04, "asymmetry": 0.0}, "Sn2": {"Vzz_1e21_V_per_m2": -8.55, "asymmetry": 0.0}}}, "structure": {"origin_choice": 2, "cell": {"a": 4.602, "c": 10.412}, "sites": [["Ca", "2c", 0.25, 0.25, 0.2476], ["Ir", "2c", 0.25, 0.25, 0.6286], ["Pd", "2a", 0.75, 0.25, 0], ["Sn", "2b", 0.75, 0.25, 0.5], ["Sn", "2c", 0.25, 0.25, 0.8746]], "relaxed_in": "r²SCAN", "starting_structure": "a calculated one from the Open Quantum Materials Database"}, "ground_state": {"method": "r²SCAN", "program": "our DFT code", "energy_above_hull_meV_per_atom": 23, "magnetic_order": "none"}, "notes_on_the_results": {"notes": ["At Ir, a coarser mesh of k-points changes the gradient by 13%.", "By Löwdin's projections in our DFT code, Ir's d orbitals hold 8.29 electrons, and dxy + dx²−y² − (dxz + dyz)/2 − dz² is 0.00, with z along the axis of Vzz. These counts move charge from anions to cations, so they compare only between sites with like neighbours, and to about 0.03 electron. A positive imbalance makes Vzz more positive, but uneven p orbitals, which aren't counted, often outweigh it.", "The gradient at Pd is what is left of large parts that cancel. In our repeats of gradients over 0.3 × 10²¹ V/m² that passed our other checks, our DFT code's and VASP's sizes differed by over a quarter at 3 of 36 sites of Pd.", "The gradient at Ir is less sure than the known error says.", "At Ca, Pd, Sn1 and Sn2, a coarser mesh of k-points may change the gradient by up to a quarter, or by 0.04 × 10²¹ V/m² where it is small."]}, "run_times": {"this_property": ["Our DFT code, r²SCAN single point with electric field gradients (10 atoms, 1,800 k-points): 2.4 min on 4 vCPUs (Intel Xeon).", "Our DFT code, r²SCAN single point with electric field gradients on a coarser k-mesh as a check (10 atoms, 800 k-points): 85 s on 4 vCPUs (Intel Xeon).", "Our DFT code, r²SCAN single point (10 atoms, 384 k-points): 27 s on 4 vCPUs (AMD EPYC).", "Together these used 17 vCPU-minutes."]}}